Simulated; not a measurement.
{"formula": "LiBaGaF6", "space_group": "P312", "property": "electric field gradients and quadrupole couplings", "method": {"name": "r²SCAN", "program": "dft", "known_error": "In our tests on 74 crystals, 83 quadrupole couplings of various elements lay typically 10% from the measured ones, and within 25% four times in five, though small ones can be far off."}, "notes": ["The gradients are for atoms at rest. Vzz is the tensor's principal value of largest size. A coupling is the size of eQVzz/h, for the isotope's tabulated quadrupole moment Q (Stone, IAEA, INDC(NDS)-0833, 2021).", "The remaining notes are on the crystal's structure and ground state.", "The gap of a halide in r²SCAN is typically 25 to 35% too narrow, by our tests."], "structure": {"cell": {"a": 5.213, "c": 5.545}, "sites": [["Li", "1a", 0, 0, 0], ["Ba", "1d", "1/3", "2/3", 0.5], ["Ga", "1e", "2/3", "1/3", 0], ["F", "6l", 0.3516, 0.0578, 0.8028]], "relaxed_in": "r²SCAN", "starting_structure": "a calculated one from the Alexandria database"}, "values": {"sites": {"Li": {"Vzz_1e21_V_per_m2": 0.0}, "Ba": {"Vzz_1e21_V_per_m2": -9.13, "asymmetry": 0.0, "isotope": "137Ba", "quadrupole_coupling_size_MHz": 52.1, "highest_NQR_line_MHz": 26.0}, "Ga": {"Vzz_1e21_V_per_m2": -0.23, "asymmetry": 0.0, "Vzz_axis": "along c", "isotope": "69Ga", "quadrupole_coupling_size_MHz": 0.958, "highest_NQR_line_MHz": 0.479}, "F": {"Vzz_1e21_V_per_m2": 7.82, "asymmetry": 0.1}}}, "ground_state": {"method": "r²SCAN", "program": "dft", "energy_above_hull_meV_per_atom": 14, "magnetic_order": "none"}, "notes_on_the_results": {"notes": ["By Löwdin's projections, Ga's p orbital along the axis of Vzz holds 0.37 electrons, and the two across it 0.38 each on average. These counts move charge from anions to cations, so they compare only between sites with like neighbours, and to about 0.03 electron. In our tests an imbalance of under 0.2 electron followed the gradient poorly.", "At Li, Vzz is under 0.005 in size, and is counted as zero."]}, "run_times": {"this_property": ["r²SCAN single point with electric field gradients (9 atoms, 7×7×7 k-mesh): 20 s on 4 vCPUs (Intel Xeon).", "r²SCAN single point (9 atoms, 7×7×7 k-mesh): 22 s on 4 vCPUs (Intel Xeon).", "Together these used 2.8 vCPU-minutes."]}}